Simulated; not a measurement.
{"formula": "Ca2InAlS5", "space_group": "Cmc2_1", "property": "band gap", "method": {"name": "HSE06, without phonons or spin–orbit coupling, but for the values that name the coupling", "program": "dft", "known_error": "In our tests on 150 semiconductors to which it gave 1 to 4 eV, HSE06 missed the measured gap by 0.3 eV on average, and was up to about 1 eV too narrow in ionic ones."}, "notes": ["HSE06's band edges were sought on its k-mesh, at points where the ground state's bands lie at or near their edges, and where its own levels pointed to a narrower gap. So a place that symmetry doesn't fix is usually taken from those bands, and is only rough.", "Coordinates of k are in the reciprocal axes of the conventional cell."], "values": {"band_gap_eV": 3.06, "gap_type": "indirect", "valence_top_at": "near k = (0.2, 1, 0)", "conduction_bottom_at": "Γ", "least_direct_gap_eV": 3.12, "least_direct_gap_at": "Γ", "band_gap_with_spin_orbit_eV": 3.05}, "structure": {"cell": {"a": 3.785, "b": 17.015, "c": 12.076}, "sites": [["Ca", "4a", 0, 0.106, 0], ["Ca", "4a", 0, 0.1275, 0.3491], ["In", "4a", 0, 0.2147, 0.634], ["Al", "4a", 0, 0.4409, 0.2347], ["S", "4a", 0, 0.045, 0.6301], ["S", "4a", 0, 0.2824, 0.987], ["S", "4a", 0, 0.3127, 0.284], ["S", "4a", 0, 0.3609, 0.6675], ["S", "4a", 0, 0.4981, 0.8955]], "relaxed_in": "r²SCAN", "starting_structure": "a calculated one from the Alexandria database"}, "ground_state": {"method": "r²SCAN", "program": "dft", "energy_above_hull_meV_per_atom": 37, "band_gap_eV": 2.51, "magnetic_order": "none"}, "notes_on_the_results": {"notes": ["The gap with spin–orbit coupling is HSE06's, less the 0.01 eV that the coupling takes from the gap in r²SCAN on this structure."]}, "run_times": {"this_property": ["HSE06 single point with band energies (18 atoms, 24 k-points, bands at 6 k-points): 66 s on 16 vCPUs (AMD EPYC).", "r²SCAN+SOC single point with band energies (18 atoms, 24 k-points, with a search for the band edges over many further k-points): 1.7 min on 16 vCPUs (AMD EPYC).", "Together these used 45 vCPU-minutes.", "Of these, the runs added for a study of the band edges with spin–orbit coupling (methods run: r²SCAN+SOC) used 27 vCPU-minutes.", "A calculation may also rest on runs that weren't added for it."]}}